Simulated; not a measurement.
{"formula": "VFe2Co", "space_group": "P4/mmm", "property": "band gap", "method": {"name": "HSE06, without phonons or spin–orbit coupling", "program": "dft", "known_error": "In our tests HSE06 closed several narrow gaps, of up to 0.3 eV, and an optical one of 0.75 eV. A zero can also be false where the real crystal has a lower symmetry."}, "notes": ["The remaining notes are on the crystal's structure and ground state.", "r²SCAN puts the magnetic metals Cr, Fe and Co too low in energy beside many of their compounds, so one that has been made can seem unstable, most of all where that element is among its competing phases.", "r²SCAN can give a metal moments that are too large, or that the real one lacks, and can choose the wrong order."], "caution": "The crystal's structure or ground state is in some doubt; see the notes after the results.", "values": {"band_gap_eV": 0.0}, "structure": {"cell": {"a": 4.049, "c": 2.924}, "sites": [["V", "1a", 0, 0, 0], ["Fe", "2e", 0, 0.5, 0.5], ["Co", "1c", 0.5, 0.5, 0]], "relaxed_in": "r²SCAN", "starting_structure": "a calculated one from the Alexandria database"}, "ground_state": {"method": "r²SCAN", "program": "dft", "energy_above_hull_meV_per_atom": 82, "band_gap_eV": 0.0, "magnetic_order": "ferrimagnetic"}, "notes_on_the_results": {"notes": ["Neither spin has a gap at the Fermi level in HSE06.", "The remaining notes are on the crystal's structure and ground state.", "The crystal's relaxation moved far from the starting structure."]}, "run_times": {"this_property": ["HSE06 single point with band energies (4 atoms, 441 k-points, bands at 13 k-points, spin-polarised): 24 s on 16 vCPUs (AMD EPYC).", "HSE06 single point (4 atoms, 441 k-points, spin-polarised): 15 s on 16 vCPUs (AMD EPYC).", "Together these used 10 vCPU-minutes."]}}